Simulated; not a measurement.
{"formula": "La2MnRh3Ge4", "space_group": "P-4m2", "property": "magnetic ground state among collinear orders", "method": {"name": "r²SCAN", "program": "our DFT code", "known_error": "On metals of V to Ni other than oxides and halides in our tests, it told rightly whether a magnet has a net moment or is an antiferromagnet in 82 of 96, made strong magnets' net moments 14% too large on average, and gave moments to 13 of 22 that have no magnetic order. Its competing phases and elements may have used any of our builds. Put on one zero, their energies agreed within 0.13 meV per atom in nine of ten, but about one magnetic run in fifty ended in another state."}, "notes": ["The moments are spins alone, and a site's is that within a sphere whose radius is about 0.4 of its atom's shortest bond.", "A label such as Ge3 counts that element's sites, in the structure's order.", "Plain r²SCAN's moments in the antiferromagnetic metals that we tested were about right where the measured ones are large, but 1 to 2 μB too high where those are about 2 μB or less. Plain r²SCAN also gives moments, small or large, to many metals that have no magnetic order."], "caution": "Some of these results are doubtful; see the notes after them.", "structure": {"cell": {"a": 4.281, "c": 10.34}, "sites": [["La", "2g", 0, 0.5, 0.2575], ["Mn", "1a", 0, 0, 0], ["Rh", "1b", 0.5, 0.5, 0], ["Rh", "2g", 0, 0.5, 0.6213], ["Ge", "1c", 0.5, 0.5, 0.5], ["Ge", "1d", 0, 0, 0.5], ["Ge", "2g", 0, 0.5, 0.8632]], "relaxed_in": "r²SCAN", "starting_structure": "a calculated one from the Alexandria database"}, "values": {"magnetic_order": "antiferromagnetic", "kind_of_order_is_decided_in_this_method": true, "net_moment_μB_per_formula_unit": 0.0, "site_moments_μB": {"Mn": [3.73, -3.73], "Ge3": [0.07, -0.07, 0.0]}, "list_of_orders": [{"order": "spins opposed in half of the Mn–Mn pairs at 4.29 Å and half at 10.31 Å", "energy_meV_per_magnetic_atom": -31}, {"order": "the ground state's order (spins opposed in half of the Mn–Mn pairs at 4.29 Å and all at 10.31 Å)", "energy_meV_per_magnetic_atom": -13.8}, {"order": "spins opposed in half of the Mn–Mn pairs at 4.29 Å and none at 10.31 Å", "energy_meV_per_magnetic_atom": -10.6}, {"order": "parallel spins", "energy_meV_per_magnetic_atom": 0}, {"order": "spins opposed in all of the Mn–Mn pairs at 4.29 Å and all at 10.31 Å", "energy_meV_per_magnetic_atom": 112}]}, "ground_state": {"method": "r²SCAN", "program": "our DFT code", "energy_above_hull_meV_per_atom": 49}, "repeats": [{"of": "relaxation and ground state", "report": ["VASP relaxed La₂MnRh₃Ge₄ again in r²SCAN, from our DFT code's structure but with its own starting spins, with VASP's own PAW files and energies of the elements. Our DFT code's values are in brackets.", "It has space group P-4m2, with a = 4.296 Å (4.281 Å), c = 10.276 Å (10.340 Å), and no atom shifted by more than 0.019 Å within the cell.", "Formation energy: −0.843 eV per atom (−0.839).", "Volume: 18.96 Å³ per atom (18.95).", "Gap: 0.00 eV (0.00).", "Net moment: 0.00 μB per formula unit (0.00).", "Largest site moment: 3.72 μB (3.73).", "Magnetism: antiferromagnetic, with no net moment. Spins are opposed in half of the Mn–Mn pairs at 4.30 Å and in all at 6.08 Å. The spins form alternating (101) layers, 4.0 Å apart. The moments within atomic spheres, whose radii are about 0.4 of each atom's shortest bond and so grow with it, are Mn ±3.72; Ge3 ±0.07 and 0.00 μB.", "This is the lowest state found from six collinear starts (two more did not converge). On the structure relaxed from parallel spins, rougher runs with fewer k-points give the states these energies in meV per Mn, by the share of Mn–Mn pairs that are opposed: half at 4.30 Å and none at 10.28 Å, −5.0; this order (half at 4.30 Å and all at 10.28 Å), −4.6; parallel, 0; none at 4.30 Å and all at 10.28 Å, +20; all at 4.30 Å and all at 10.28 Å, +122. With the full k-points, this state lies 19.2 meV per Mn below parallel spins. The order that is lowest in the list has no final run to set against this one, so the pattern of the opposed spins is in doubt. Relaxing this state failed or led to another, so its structure is not its own minimum. The list leaves out further states, from +134 up."], "run_times": {"this_calculation": ["VASP, r²SCAN single point, 2 runs (10 atoms, spin-polarised, light settings): 7.0 min (32 k-points) and 14 min (128 k-points) on 4 vCPUs (AMD EPYC).", "VASP, r²SCAN single point, 7 runs (spin-polarised): from 14 min (10 atoms, 256 k-points) to 5.3 h (20 atoms, 128 k-points) on 16 vCPUs, summing to 14 h.", "The learned potential PET-OMat, finite-difference Hessian to precondition DFT's relaxation, 2 runs: 10 s (20 atoms) and 12 s (10 atoms) on 4 vCPUs.", "VASP, r²SCAN relaxation (10 atoms, 100 k-points, spin-polarised, 3 steps): 10 min on 16 vCPUs (Intel Xeon).", "VASP, r²SCAN single point, unfinished, 2 runs (40 atoms, spin-polarised, light settings): 6.0 h (50 k-points) and 6.0 h (64 k-points) on 16 vCPUs (AMD EPYC).", "VASP, r²SCAN relaxation, unfinished (20 atoms, 60 k-points, spin-polarised): 6.0 h on 16 vCPUs (AMD EPYC).", "VASP, r²SCAN single point with band energies (20 atoms, 128 k-points, bands at 75 k-points, spin-polarised): 3.6 h on 32 vCPUs (AMD EPYC).", "Together these used 639 vCPU-hours."]}}], "notes_on_the_results": {"notes": ["By their coarse meshes of k-points, the list's energies can be several meV off.", "Another structure of this formula, one built by analogy with a form of La₂Rh₃IrGe₄, in space group P-4m2 too but with its atoms arranged differently, lies 45 meV per atom below the crystal.", "Spins are opposed in half of the Mn–Mn pairs at 4.28 Å and in all at 6.05 Å. The spins form alternating (101) layers, 4.0 Å apart.", "This is the lowest state found from seven collinear starts. The list's distances and energies, per Mn, are from rougher runs with fewer k-points, on the structure relaxed from parallel spins. With the two compared states relaxed and with the full k-points, this state lies 33 meV per Mn below parallel spins. The order that is lowest in the list ends 1.1 meV per Mn above this one. The list leaves out further states, from +18.7 up.", "In its magnetic order, a distortion shifts atoms by up to 0.01 Å, which is averaged out in the structure that is given."]}}